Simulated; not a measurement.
{"formula": "C12H22Si2", "space_group": "P2_1/c", "property": "band gap", "method": {"name": "HSE06, without phonons or spin–orbit coupling, but for the values that name the coupling", "program": "dft", "known_error": "In our tests on crystals of molecules or rare-gas atoms, HSE06's gap was 2 to 4.6 eV narrower than our G₀W₀'s and 3.8 narrower than one measured band gap, though 0.3 above one edge of absorption."}, "notes": ["Coordinates of k are in the reciprocal axes of the conventional cell."], "structure": {"cell": {"a": 6.4, "b": 10.296, "c": 11.477, "beta": 117.49}, "sites": [["Si", "4e", 0.1043, 0.2214, 0.2288], ["C", "4e", 0.0412, 0.096, 0.0978], ["C", "4e", 0.1647, 0.7519, 0.2511], ["C", "4e", 0.1847, 0.546, 0.4804], ["C", "4e", 0.1961, 0.1231, 0.6811], ["C", "4e", 0.2245, 0.0477, 0.0757], ["C", "4e", 0.3469, 0.1605, 0.3873], ["H", "4e", 0.0608, 0.0884, 0.586], ["H", "4e", 0.1279, 0.6736, 0.6764], ["H", "4e", 0.2223, 0.6647, 0.2197], ["H", "4e", 0.2216, 0.049, 0.7547], ["H", "4e", 0.3104, 0.7133, 0.8424], ["H", "4e", 0.3329, 0.5816, 0.4678], ["H", "4e", 0.3035, 0.0659, 0.4137], ["H", "4e", 0.3611, 0.133, 0.6754], ["H", "4e", 0.4029, 0.083, 0.1352], ["H", "4e", 0.3725, 0.2288, 0.4657], ["H", "4e", 0.5141, 0.1513, 0.3837]], "relaxed_in": "r²SCAN+rVV10", "starting_structure": "a measured one from the Crystallography Open Database"}, "values": {"band_gap_eV": 5.33, "gap_type": "indirect", "valence_top_at": "Γ", "conduction_bottom_at": "zone-boundary point k = (0.5, 0, 0)", "least_direct_gap_eV": 5.4, "least_direct_gap_at": "Γ", "band_gap_with_spin_orbit_eV": 5.33}, "ground_state": {"method": "r²SCAN+rVV10", "program": "dft", "energy_above_hull_meV_per_atom": 77, "band_gap_eV": 4.55, "magnetic_order": "none"}, "notes_on_the_results": {"notes": ["Spin–orbit coupling doesn't change the gap in r²SCAN on this structure, and so is taken not to change HSE06's.", "The remaining notes are on the crystal's structure and ground state.", "Its volume ends 6% smaller than in the measured structure from which it began. The calculation leaves out thermal and zero-point expansion."]}, "run_times": {"this_property": ["HSE06 single point with band energies (72 atoms, 12 k-points, bands at 6 k-points): 23 s on 32 vCPUs (Intel Xeon).", "r²SCAN single point, 2 runs (72 atoms): 5 s (16 k-points) and 9 s (60 k-points) on 16 vCPUs (AMD EPYC).", "r²SCAN single point with band energies, 2 runs (72 atoms, 16 k-points): 18 s (bands at 19 k-points) and 29 s (bands at 69 k-points) on 16 vCPUs (Intel Xeon).", "r²SCAN+SOC single point with band energies (72 atoms, 16 k-points, with a search for the band edges over many further k-points): 45 s on 16 vCPUs (Intel Xeon).", "Together these used 41 vCPU-minutes.", "Of these, the runs added for a study of the band edges with spin–orbit coupling (methods run: r²SCAN, r²SCAN+SOC) used 28 vCPU-minutes.", "A calculation may also rest on runs that weren't added for it."]}}